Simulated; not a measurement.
{"formula": "Na3CrPu2Se6", "space_group": "C2/m", "property": "Bader charges", "method": {"name": "r²SCAN, with Bader's analysis of the density", "program": "our DFT code", "known_error": "In our tests on over 100 crystals, our DFT code's and VASP's mean charges of an element differed by 0.01 e in the median, and by about 0.3 e at most, in perchlorates, where our DFT code's match a calculation with all the electrons."}, "notes": ["A Bader charge is not an oxidation state: in a salt it's usually smaller, and in an alloy it also counts how the atoms share the space.", "Our own script averages the atoms' charges, and gives any maximum of the density on a bond between two like atoms of a non-metal or metalloid to those atoms.", "The values leave out spin–orbit coupling.", "The remaining notes are on the crystal's structure and ground state.", "A partly filled 5f shell has several states in r²SCAN, and a calculation can end in one that is up to 0.1 eV per atom above the lowest, with another gap and another ranking of the magnetic orders.", "r²SCAN puts the filled 5f levels of plutonium too high and the empty ones too low, so the real gap may be much wider than r²SCAN's.", "The ground state's two gaps alone don't show whether spin–orbit coupling has inverted the bands.", "r²SCAN can choose the wrong magnetic order, or give one to a crystal that really has none."], "caution": "The crystal's structure or ground state is in some doubt; see the notes after the results.", "values": {"mean_charges_e": {"Na": 0.86, "Cr": 1.3, "Pu": 1.73, "Se": -1.22}, "mean_basin_volumes_Å3": {"Na": 9.8, "Cr": 11.7, "Pu": 21.4, "Se": 36.0}}, "structure": {"cell": {"a": 7.141, "b": 12.231, "c": 7.276, "beta": 109.18}, "sites": [["Na", "2a", 0, 0, 0], ["Na", "4g", 0, 0.3327, 0], ["Cr", "2d", 0, 0.5, 0.5], ["Pu", "4h", 0, 0.1674, 0.5], ["Se", "4i", 0.2703, 0, 0.7182], ["Se", "8j", 0.2275, 0.3473, 0.7255]], "relaxed_in": "r²SCAN", "starting_structure": "a calculated one from the Alexandria database"}, "ground_state": {"method": "r²SCAN", "program": "our DFT code", "energy_above_hull_meV_per_atom": 44, "magnetic_order": "ferromagnetic", "kind_of_order_is_decided_in_this_method": false}, "notes_on_the_results": {"notes": ["The remaining notes are on the crystal's structure and ground state.", "The ground state's moments on plutonium are the spins alone, without the orbital moments that spin–orbit coupling brings. The real moments on plutonium, and their order, may be quite different, or they may vanish.", "The magnetic order is undecided, since the lowest states are too close to rank with confidence.", "The gap depends on the order: in r²SCAN and on the same k-points, another state, with opposed spins and no net moment, has a gap that is 0.09 eV wider."]}, "run_times": {"this_property": ["Our DFT code, r²SCAN single point with Bader charges (12 atoms, 192 k-points, spin-polarised): 8.4 min on 16 vCPUs (Intel Xeon)."]}}